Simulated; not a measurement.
{"what": "One Xe atom of 4 eV hits bare Pt(111), at 45° from the normal, as an ion from a plasma would", "aimed_at": "point 20 of an evenly scattered sequence, travelling at 358° from the x axis", "series": "Other records change one of the energy, the projectile, the angle, the aim and the surface.", "method": "Born–Oppenheimer dynamics on r²SCAN forces from plane-wave PAW DFT in VASP, at a cutoff of 400 eV, with the PAW files Pt and Xe_GW, the Γ point, Gaussian smearing of 0.2 eV and no dipole correction. Our script moved the atoms by velocity Verlet, with a varying time step. The slab was relaxed in r²SCAN, to forces of 0.02 eV/Å, and starts at rest, with no thermal or zero-point motion. The Xe arrives as a neutral atom with 4 eV far from the surface, and stands for an ion that has been neutralised on its way in. The atoms at the slab's back are on weak springs, with friction and a mass of at least 16 daltons, so that they take up the shock as a deep solid would. Atoms over 5.5 Å to the side of the first contact have a weaker friction, which takes up what would have spread sideways, unless the projectile has touched them or they're off their sites. Spin-polarised states are tried as atoms come loose, but only for H and for those with two or more unpaired electrons when free, and not always for fast ones, which can be taken out from 1 Å beyond a bond's length. If a trial's state is lower, and the atom or group that gains the moment is loose, that gets the difference back as motion, having been pulled back by too high a state. Otherwise the difference is lost. Whatever comes clear of the slab is taken out of the cell, and its energy is corrected for the rest of its way by calculating it and the slab apart. The run ends 60 fs after the last atom had 1 eV or was on its way out, or at a limit of time or steps. It goes on for up to 510 fs after the hardest collision while a halogen, or a projectile heavier than He, is driven in and most of the energy is potential, since it may then rebound. If a bond has changed, an atom other than H is over 2 Å from its place, or the slab has gained or lost an atom, it's then relaxed with its back held, which is a sudden quench.", "surface": "The slab was cut from the bulk crystal, with 5 atomic layers. The lowest 2 are held at the bulk's places. For this impact it was repeated sideways, to 2.33 times the area. The cell is Pt₁₄₀, over 187 Å², and 9.0 Å thick. Here only 28 atoms count as its back, and the rest are free.", "known_errors": "This is one trajectory, and no yield or mean. The first collision changes smoothly with the aim and the energy, but what leaves and what damage stays can change wholly with a shift of a few tenths of an Å, as a real surface's vibrations would bring. The surface is undamaged, where one under a plasma is soon disordered. The electrons stay in their ground state, so an ion's neutralisation energy and any heating of the electrons are left out. The usual cells' sizes and frictions were tested with the learned potential NEP89 and a ZBL repulsion, on 780 impacts of Ar at 25 to 75 eV on 13 surfaces, against cells of about 800 to 1,500 atoms, which for the amorphous ones were wider but no deeper. The projectile's fate was the same in 97%, and the energy that it kept differed by a mean 0.4% of the impact's. Where either cell lost an atom off its top, both lost as many in about 70%. The counts of broken bonds differed by 28% of their mean. In r²SCAN this method passed our check against measured scattering and trapping of noble gases on Pt and W, which doesn't test damage or sputtering. For Xe of 4 to 14 eV on Pt(111), the 89 of 96 trajectories that left at the measured angles lost a mean 47% of their energy, against 53% measured at 800 K (Rettner, Barker and Bethune, Phys. Rev. Lett. 67, 2183 (1991), read off a later replot). Their mean error was 11% of the loss, and 34% of its larger changes, of which 94% had the right sign. That met the mark that we had set beforehand. Of He atoms of 8, 15 and 25 eV on W(100), in a narrower cell of 64 atoms with the c(2×2) reconstruction, 0 of 32, 4 of 32, 9 of 32 weren't reflected, which a thin slab and a short run overstate, against 1%, 6%, 20% measured (van Gorkum and Kornelsen, Radiat. Eff. 52, 25 (1980)). That met the mark that we had set beforehand.", "depths": "Depths count down from the host's top, which is the highest atom of its own elements in the slab at rest, outside any loose molecule, and are negative above that. Bonds are judged by distance.", "first_atoms_near_the_line_of_flight_in_r²SCAN": [{"atom": "Pt", "depth_Å": 0.0, "off_the_line_by_Å": 0.88, "bonded_to": "9 Pt", "its_shortest_bond_Å": 2.77, "Bader_charge_e": -0.05}, {"atom": "Pt", "depth_Å": 0.0, "off_the_line_by_Å": 1.29, "bonded_to": "9 Pt", "its_shortest_bond_Å": 2.77, "Bader_charge_e": -0.05}, {"atom": "Pt", "depth_Å": 2.33, "off_the_line_by_Å": 1.35, "bonded_to": "12 Pt", "its_shortest_bond_Å": 2.77, "Bader_charge_e": 0.04}, {"atom": "Pt", "depth_Å": 2.33, "off_the_line_by_Å": 0.89, "bonded_to": "12 Pt", "its_shortest_bond_Å": 2.77, "Bader_charge_e": 0.04}], "outcome_in_r²SCAN": "The Xe is reflected, and keeps 2.11 eV (52.7% of its energy). Nothing else leaves within 437 fs. No bond is left broken or new.", "the_trajectory_in_r²SCAN": {"fs": 437, "steps": 78, "the_projectile's_greatest_depth_Å": -1.98, "its_closest_approaches_Å": {"Pt": 2.29}, "what_came_clear": [{"what": "Xe", "through": "the top", "clear_after_fs": 377, "kinetic_energy_far_away_eV": 2.11, "degrees_from_the_normal": 45, "turned_by_degrees": 90, "cost_of_the_rest_of_its_way_when_taken_out_eV": 0.04}], "greatest_kinetic_energy_of_one_of_the_slab's_atoms_eV": {"Pt": {"in_the_trajectory": 0.8, "from_a_head-on_collision_of_two_free_atoms": 3.85}}, "where_the_energy_is_at_the_end_eV": {"the_motion_of_all_that_left": 2.11, "the_motion_of_all_that_stayed": 0.66, "potential_energy": 0.82, "taken_up_by_friction": 0.41, "lost_by_the_total's_error": 0.0}, "some_steps": {"columns": ["fs", "the projectile's depth, Å", "its kinetic energy, eV", "its nearest atom, Å", "the slab's kinetic energy, eV", "the potential energy, eV"], "rows": [[1.3, -4.24, 4.07, "Pt 4.44", 0.0, -0.07], [27.2, -3.79, 4.1, "Pt 3.94", 0.0, -0.1], [53.6, -3.33, 4.12, "Pt 3.46", 0.0, -0.11], [80.2, -2.86, 3.99, "Pt 3.05", 0.0, 0.02], [107.6, -2.42, 3.5, "Pt 2.76", 0.02, 0.49], [137.2, -2.06, 2.31, "Pt 2.37", 0.2, 1.49], [149.2, -1.99, 1.65, "Pt 2.29", 0.46, 1.9], [179.2, -2.1, 1.69, "Pt 2.53", 1.02, 1.28], [215.2, -2.49, 2.1, "Pt 3.08", 0.66, 1.23], [251.2, -2.95, 2.22, "Pt 3.54", 0.6, 1.15], [323.2, -3.89, 2.19, "Pt 4.15", 0.85, 0.84], [359.2, -4.35, 2.16, "Pt 4.54", 1.02, 0.64], [401.2, null, null, null, 0.88, 0.72]]}}, "the_hardest_collision": {"about": "The step with the greatest force on the projectile, before anything had left. Its potential energy counts from the slab at rest and the projectile far away, and is a single point in each method on r²SCAN's structures. ", "fs": 149.2, "depth_Å": -1.99, "nearest_atom": "Pt", "distance_Å": 2.29, "r²SCAN_force_eV_per_Å": 7.1, "the_projectile's_kinetic_energy_eV": 1.65, "potential_energy_eV": {"r²SCAN": 1.9, "r²SCAN+rVV10": 1.57, "PBEsol": 1.4, "RPBE": 2.68}, "the_methods'_spread": "1.28 eV, which is 32% of the impact's energy"}, "starting_structure": {"about": "36 atoms at and beneath the first contact, relaxed in r²SCAN. All places are in Cartesian Å, with x and y from the aim, and z from the host's top. The line of flight crosses x = y = 0 at z = 2.00.", "cell": [[14.422, 2.776, 0.0], [-9.615, 11.102, 0.0], [0.0, 0.0, 23.0]], "atoms": ["Pt -1.39 -0.91 0.00", "Pt -1.39 1.87 0.00", "Pt -3.80 0.48 0.00", "Pt 1.01 -2.30 0.00", "Pt -3.80 3.25 0.00", "Pt 3.41 1.87 0.00", "Pt 1.01 -5.07 0.00", "Pt 1.01 0.48 0.00", "Pt -3.80 -2.30 0.00", "Pt -1.39 -3.68 0.00", "Pt 1.01 3.25 0.00", "Pt 3.42 -0.91 0.00", "Pt -1.39 4.64 0.00", "Pt -6.20 -0.91 0.00", "Pt -6.20 1.87 0.00", "Pt -2.19 0.48 -2.33", "Pt 0.21 -0.91 -2.33", "Pt 0.21 1.87 -2.33", "Pt -2.19 -2.29 -2.33", "Pt -2.19 3.26 -2.33", "Pt -4.59 -0.91 -2.33", "Pt 2.62 0.48 -2.33", "Pt 0.21 -3.68 -2.33", "Pt -4.60 1.87 -2.33", "Pt 2.61 -2.29 -2.33", "Pt 0.21 4.65 -2.33", "Pt 2.62 3.26 -2.33", "Pt -4.60 -3.68 -2.33", "Pt -2.19 -5.07 -2.33", "Pt -0.59 0.48 -4.62", "Pt -2.99 -0.90 -4.62", "Pt -0.59 -2.29 -4.62", "Pt -2.99 1.87 -4.62", "Pt 1.81 -0.90 -4.62", "Pt -0.59 3.26 -4.62", "Pt 1.81 1.87 -4.62"]}, "run_times": ["r²SCAN relaxation in VASP (140 atoms): 4,048 s on 32 vCPUs (AMD EPYC).", "single points of a free atom or molecule in VASP, in several spin states (r²SCAN) (1 atoms): 139 s on 16 vCPUs (AMD EPYC).", "a leg of a r²SCAN trajectory in VASP (141 atoms): 10,711 s on 32 vCPUs (AMD EPYC).", "single points in VASP (r²SCAN, r²SCAN+rVV10, PBEsol, RPBE), 2 runs (140 to 141 atoms): 1,139 to 1,148 s each on 32 vCPUs (AMD EPYC, Intel Xeon).", "single points of a free atom or molecule in VASP, in several spin states (r²SCAN, r²SCAN+rVV10, PBEsol, RPBE) (1 atoms): 111 s on 16 vCPUs (AMD EPYC).", "r²SCAN single point in VASP, with Bader's charges by critic2 (140 atoms): 1,088 s on 32 vCPUs (Intel Xeon)."]}